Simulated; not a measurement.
{"formula": "EuMg2As2", "space_group": "P-3m1", "property": "magnetic ground state among collinear orders", "method": {"name": "r²SCAN", "program": "dft", "known_error": "On compounds whose moments are Eu's in our tests, it told rightly whether a magnet has a net moment or is an antiferromagnet in 40 of 65, gave a net moment to 25 of the 51 antiferromagnets, and gave moments to all 6 that have no magnetic order. Its competing phases and elements may have used any of our builds. Put on one zero, their energies agreed within 0.13 meV per atom in nine of ten, but about one magnetic run in fifty ended in another state."}, "notes": ["The moments are spins alone, and a site's is that within a sphere whose radius is about 0.4 of its atom's shortest bond.", "The polarisation is averaged over about 0.1 eV.", "r²SCAN can make the volume of a compound of divalent Eu 5% too small.", "r²SCAN can choose the wrong magnetic order in a metal."], "caution": "Some of these results are doubtful; see the notes after them.", "values": {"magnetic_order": "ferromagnetic", "kind_of_order_is_decided_in_this_method": false, "net_moment_μB_per_formula_unit": 7.0, "magnetisation_T": 0.67, "site_moments_μB": {"Eu": 6.86, "As": -0.03}, "spin_polarisation_at_fermi_level_percent": 100, "whole_band_gap_of_the_insulating_spin_eV": 1.68, "list_of_orders": [{"order": "parallel spins", "energy_meV_per_magnetic_atom": 0}, {"order": "spins opposed in none of the Eu–Eu pairs at 4.39 Å and all at 7.26 Å", "energy_meV_per_magnetic_atom": 0.3}, {"order": "spins opposed in 2/3 of the Eu–Eu pairs at 4.39 Å and none at 7.26 Å", "energy_meV_per_magnetic_atom": 11.7}, {"order": "spins opposed in 2/3 of the Eu–Eu pairs at 4.39 Å and half at 7.26 Å", "energy_meV_per_magnetic_atom": 12.0}]}, "structure": {"cell": {"a": 4.388, "c": 7.263}, "sites": [["Eu", "1a", 0, 0, 0], ["Mg", "2d", "1/3", "2/3", 0.3688], ["As", "2d", "1/3", "2/3", 0.7431]], "relaxed_in": "r²SCAN", "starting_structure": "a calculated one from the Materials Project"}, "ground_state": {"method": "r²SCAN", "program": "dft", "energy_above_hull_meV_per_atom": 0}, "notes_on_the_results": {"notes": ["By their coarse meshes of k-points, the list's energies can be several meV off.", "The magnetic order is undecided, since the lowest states are too close to rank with confidence. One of them has opposed spins and no net moment, and the values are for another.", "This is the lowest state found from five collinear starts. The list's distances and energies, per Eu, are from rougher runs with fewer k-points, on the structure relaxed from parallel spins. With the full k-points, and relaxed only where that promised a gain, the best other state lies 0.1 meV per Eu higher. The list leaves out further states, from +12.3 up.", "It is a half-metal, with its gap in the minority spin. r²SCAN puts europium's filled 4f states too high, which often closes a gap, and then makes its magnetic order and spin polarisation unreliable. In that functional the crystal's electrons nearly fill whole bands, so the real one may well be a semiconductor."]}}